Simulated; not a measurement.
{"formula": "MnSb3(PO4)6", "space_group": "P1", "property": "Bader charges", "method": {"name": "r²SCAN+U (U = 1.7 eV on Mn), with Bader's analysis of the density", "program": "our DFT code", "known_error": "In our tests on over 100 crystals, our DFT code's and VASP's mean charges of an element differed by 0.01 e in the median, and by about 0.3 e at most, in perchlorates, where our DFT code's match a calculation with all the electrons."}, "notes": ["Sites are numbered by element in the order of the structure's list, and are given only where an element's atoms differ by 0.05 e or more.", "A Bader charge is not an oxidation state: in a salt it's usually smaller, and in an alloy it also counts how the atoms share the space.", "Our own script averages the atoms' charges, and gives any maximum of the density on a bond between two like atoms of a non-metal or metalloid to those atoms.", "The values leave out spin–orbit coupling.", "The remaining notes are on the crystal's structure and ground state.", "In our tests on oxides, the gap in r²SCAN with a U missed measured ones by 0.5 eV on average, and was about as often too wide as too narrow.", "r²SCAN+U can choose the wrong magnetic order, or give one to a crystal that really has none.", "With a U, an order of the d orbitals can distort a crystal far more than it really does."], "caution": "The crystal's structure or ground state is in some doubt; see the notes after the results.", "values": {"mean_charges_e": {"Mn": 2.02, "Sb": 3.3, "P": 3.91, "O": -1.47}, "charges_of_unlike_sites_e": {"O1": -1.45, "O2": -1.47, "O3": -1.49, "O4": -1.47, "O5": -1.53, "O6": -1.46, "O7": -1.46, "O8": -1.49, "O9": -1.48, "O10": -1.45, "O11": -1.46, "O12": -1.48, "O13": -1.49, "O14": -1.46, "O15": -1.47, "O16": -1.46, "O17": -1.5, "O18": -1.52, "O19": -1.46, "O20": -1.48, "O21": -1.47, "O22": -1.47, "O23": -1.47, "O24": -1.48}, "mean_basin_volumes_Å3": {"Mn": 7.6, "Sb": 8.4, "P": 2.8, "O": 15.7}}, "structure": {"cell": {"a": 8.253, "b": 8.299, "c": 8.8, "alpha": 62.09, "beta": 89.97, "gamma": 60.62}, "sites": [["Mn", "1a", 0, 0, 0], ["Sb", "1a", 0.2098, 0.5802, 0.6294], ["Sb", "1a", 0.4932, 0.0098, 0.4859], ["Sb", "1a", 0.7017, 0.5938, 0.1119], ["P", "1a", 0.0991, 0.0843, 0.2974], ["P", "1a", 0.3153, 0.0802, 0.8133], ["P", "1a", 0.386, 0.5055, 0.3069], ["P", "1a", 0.5989, 0.514, 0.8068], ["P", "1a", 0.8166, 0.8005, 0.3028], ["P", "1a", 0.8922, 0.7933, 0.813], ["O", "1a", 0.0935, 0.672, 0.7904], ["O", "1a", 0.1304, 0.0386, 0.1496], ["O", "1a", 0.1377, 0.885, 0.4779], ["O", "1a", 0.1757, 0.0106, 0.8551], ["O", "1a", 0.195, 0.6576, 0.1671], ["O", "1a", 0.2357, 0.3023, 0.7931], ["O", "1a", 0.2398, 0.147, 0.3253], ["O", "1a", 0.3453, 0.1109, 0.6306], ["O", "1a", 0.3734, 0.479, 0.4925], ["O", "1a", 0.4565, 0.448, 0.7944], ["O", "1a", 0.4884, 0.2739, 0.3373], ["O", "1a", 0.5164, 0.917, 0.9602], ["O", "1a", 0.5233, 0.7293, 0.6225], ["O", "1a", 0.5355, 0.5711, 0.2669], ["O", "1a", 0.559, 0.5715, 0.954], ["O", "1a", 0.6146, 0.9125, 0.3289], ["O", "1a", 0.7393, 0.904, 0.637], ["O", "1a", 0.8039, 0.3441, 0.8451], ["O", "1a", 0.8349, 0.6287, 0.2656], ["O", "1a", 0.836, 0.9745, 0.1562], ["O", "1a", 0.8671, 0.9613, 0.8509], ["O", "1a", 0.8787, 0.6087, 0.9656], ["O", "1a", 0.8901, 0.2734, 0.2588], ["O", "1a", 0.9721, 0.6595, 0.4864]], "relaxed_in": "r²SCAN+U (U = 1.7 eV on Mn)", "starting_structure": "a calculated one from the Materials Project"}, "ground_state": {"method": "r²SCAN+U", "program": "our DFT code", "energy_above_hull_meV_per_atom": 0, "magnetic_order": "ferromagnetic", "kind_of_order_is_decided_in_this_method": false}, "notes_on_the_results": {"notes": ["The basins leave out 4% of the cell, where the density is under 0.001 electrons per bohr³.", "The remaining notes are on the crystal's structure and ground state.", "The crystal's relaxation began in space group R3 with 34 atoms in the primitive cell, and didn't keep that symmetry.", "The magnetic order is undecided, since the lowest states are too close to rank with confidence. The spins lie 8.3 Å or more apart and hardly couple, so they would be paramagnetic at all but the lowest temperatures."]}, "run_times": {"this_property": ["Our DFT code, r²SCAN+U single point with Bader charges (34 atoms, 120 k-points, spin-polarised): 4.0 min on 16 vCPUs (AMD EPYC)."]}}